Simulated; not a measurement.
{"step": "SiH3N(CH3)2* → SiH2N(CH3)2* + H*", "covered_by": "Br*, 12 in the cell, or 7.9 a nm²", "face": "TaSi₂(10-12)", "about": "Part of a network of reactions for the thermal atomic layer deposition of TaSi2 on itself. The slab was cut from the crystal at rev-vdW-DF2's lattice (a = 4.800, c = 6.586 Å), and is 7.6 Å thick, with its lowest 52% of atoms held and Si outermost. In rev-vdW-DF2 it had the lowest surface energy of 24 endings of 6 low-index faces that aren't polar, each in its smallest cell, at chemical potentials midway between those of the film's equilibria with its two neighbouring solids. In rev-vdW-DF2's tests of this slab with Cl, CO and an adatom, a finer k-mesh than the energies' moved an energy of adsorption by up to 0.009 eV (0.6%), a wider cell (where the site was the same) by 0.01 eV (0.7%), and more held layers by 0.06 eV (3.8%), where the percentages are of those energies' mean size.", "method": "Plane-wave PAW DFT in our DFT code. rev-vdW-DF2 made the structures and vibrations, from starts that learned potentials proposed, and r²SCAN+rVV10, optB88-vdW and RPBE are single points on those structures. optB88-vdW is close kin to rev-vdW-DF2, so their agreement shows little. RPBE has no dispersion, so it binds large fragments too weakly, to the slab and to each other. A star marks what is adsorbed. Energies are electronic, with no zero-point energy unless they say so. PET-MAD ran with D3 dispersion. The slab is Ta27Si60, with its lowest 45 atoms held, in a cell of 1.53 nm² by 25 Å, with a dipole correction. Its k-mesh is 2×2 shifted for structures and 3×3 shifted for energies, which are extrapolated from a Gaussian smearing of 0.2 eV. Each energy had a search for lower electronic states. rev-vdW-DF2's also tested for a magnet, and the other methods have spin only where it found one. In a bond or a structure the slab's atoms are marked (s) and the layer's (l), and z is from the slab's highest atom under the layer alone. Atoms count as bonded within 1.22 times the sum of their covalent radii plus 0.1 Å, and hollows of different stacking aren't told apart. Wavenumbers are with the slab held still, so by the reduced mass the stretch of a bond to one of its atoms is too low, by up to about half where that atom is much the lighter. The layer is held still too, so the stretch of a heavy atom's bond to one of its light atoms can be several times too low. The layer's copies are spectators, and whatever the equation names is added to them. Every structure has that same count, which stay whole on the slab but are arranged anew, and its energy is taken against the layer alone, as its own search arranged it, which needn't be the lowest way. What is added can squeeze the spectators into the rest of a small cell, which can cost more than on a wide face at this coverage. Only a metal atom that is added, bare or in a complex, may bond to spectators, and not if one of its ligands is their like. Any other bond to one counts as another species, and so as another step. Whether such a layer would form, or last at a process's temperature, isn't tested here. Each reactant and product is at its lowest found, in a cell of its own with the whole layer. But SiH3N(CH3)2* was sought by landing the free molecule, so a lower form may lie behind a barrier. A path may pass through such a form, and the values still count from the given one.", "the_layer_alone_in_rev-vdW-DF2": {"copies_by_their_bonds": {"Br to 1 Si and 1 Ta": 6, "Br to 1 Si": 5, "Br to 1 Ta": 1}, "it_rebuilds_the_face": "It moves atoms of the slab by up to about 1.4 Å."}, "search": "The learned potential PET-MAD began 18 scans and 40 guesses with the bonds half made, tried tops in 64 further arrangements of the spectators, and refined the lowest. DFT tried 2 of its lowest paths, and a lower one may exist. Moves between sites, of the spectators too, are taken to be faster than the step.", "known_errors": ["Against 15 barriers of small molecules on Ru, Rh, Ir and NiAl, derived from measurements (three are those of functionals that match molecular beams, one of them RPBE), the mean absolute error was 0.41 eV (46% of the mean size) in rev-vdW-DF2, 0.50 (55%) in r²SCAN+rVV10, 0.35 (39%) in optB88-vdW and 0.16 (18%) in RPBE. On average rev-vdW-DF2 put the 7 from the gas 0.56 eV (77%) too low, the 5 splittings on the surface 0.29 eV (31%) too low and the 3 recombinations 0.28 eV (22%) too high. In rev-vdW-DF2, 29 differences between them of over 0.2 eV (0.87 on average) were 58% off, and 86% had the right sign. So rev-vdW-DF2 missed our pass mark (0.2 eV and 25%, with differences under 50% off and 85% right in sign). RPBE met it. Trends between faces are barely tested. No measured case had a halogen, a precursor or a large ligand, or was on Mo or a silicide.", "That check is of clean faces. Among spectators only two values were checked, water's binding among O on Ru and CO's barrier to burning among O on Rh (with 0.44 of a layer, against the measured 0.5), and the mean absolute error was 0.18 eV (20% of the mean size) in rev-vdW-DF2, 0.33 (37%) in r²SCAN+rVV10, 0.18 (21%) in optB88-vdW and 0.27 (30%) in RPBE. These are too few for a pass.", "A lower arrangement may exist. A fragment that is no step's reactant has seldom had such a start.", "Of 161 random states and tops on covered faces, a search twice as long from another seed found one lower by over 0.1 eV for 29 (18%), by 1.12 eV at most, and only a higher one for 25. It found one for 1 of the 2 that had none.", "In 14 random cases with no spin in the narrower cells, VASP's r²SCAN+rVV10 gave the saddles' heights over their two ends within 0.008 eV of this program's on average (1.0% of their mean size), and 0.04 eV at worst."], "outcome": "The top is a saddle that was converged on DFT's forces, with a negative curvature along its mode. DFT relaxations from its two sides gave the structures before and after it. Those could stop at 0.05 eV/Å, so either may be a shelf and no true minimum.", "top_above_the_reactants_eV": {"covered": {"rev-vdW-DF2": 1.27, "r²SCAN+rVV10": 1.35, "optB88-vdW": 1.53, "RPBE": 2.24, "range": "0.97 eV, 61% of their mean size (0.26 eV without RPBE)"}, "clean": {"rev-vdW-DF2": 0.1, "r²SCAN+rVV10": 0.1, "optB88-vdW": 0.12, "RPBE": 0.13}}, "top_above_the_free_molecule_eV": {"covered": {"rev-vdW-DF2": 0.87, "r²SCAN+rVV10": 0.94, "optB88-vdW": 0.99, "RPBE": 2.44, "range": "1.57 eV, 120% of their mean size (0.12 eV without RPBE)", "signs": "agree"}, "clean": {"rev-vdW-DF2": -1.55, "r²SCAN+rVV10": -1.73, "optB88-vdW": -1.36, "RPBE": -0.38}}, "rise_of_the_top_from_the_clean_face_eV": {"rev-vdW-DF2": 2.43, "r²SCAN+rVV10": 2.66, "optB88-vdW": 2.35, "RPBE": 2.82, "range": "0.47 eV, 18% of their mean size (0.31 eV without RPBE)", "signs": "agree"}, "entrance": {"about": "A rough estimate of what it costs to get through the layer. PET-MAD pressed the molecule through the layer onto the slab and lifted it off in several ways, and DFT relaxed only the highest point of the lowest one or two, with the height of its centre held and springs that keep its bonds from stretching far, which can raise it. A point whose layer then moved by over 0.8 Å is passed over, so the easiest way in may be lower. It lay 1.9 Å from the slab. That is no saddle, it includes any rearranging of the layer, and the factor has no entropy. In rev-vdW-DF2 it takes 1.1 eV/Å to hold it there, so it's on a steep slope, and the top lies elsewhere.", "above_the_free_molecule_eV": {"rev-vdW-DF2": 0.97, "r²SCAN+rVV10": 0.91, "optB88-vdW": 1.04, "RPBE": 2.47, "range": "1.56 eV, 116% of their mean size (0.13 eV without RPBE)", "signs": "agree"}, "°C": [200, 300, 400], "log10_Boltzmann_factor": {"rev-vdW-DF2": [-10.3, -8.5, -7.2], "r²SCAN+rVV10": [-9.7, -8.0, -6.8], "optB88-vdW": [-11.1, -9.2, -7.8], "RPBE": [-26.3, -21.7, -18.5], "range": [16.6, 13.7, 11.7], "range_without_RPBE": [1.4, 1.2, 1.0]}}, "rates": {"about": "By transition-state theory, at kT/h over the highest in free energy of the top and the two sides, with no tunnelling, diffusion or count of equivalent paths. Where two fragments meet, a constant is per site, and is to be multiplied by both coverages. The adsorbate's atoms vibrate harmonically on a rigid slab, with imaginary modes and those under 50 cm⁻¹ raised to that, which understates the entropy of what is loosely bound. They leave out the layer's own vibrations and the entropy of its arrangements. The products apart have no energy here, so no rise to them is counted.", "°C": [200, 300, 400], "forward": {"rev-vdW-DF2_zero_point_change_to_the_top_eV": -0.07, "rev-vdW-DF2_prefactor_over_the_top_at_300_°C_per_s": "3.8e+10", "log10_rate_constant_per_s": {"rev-vdW-DF2": [-2.2, 0.0, 1.6], "r²SCAN+rVV10": [-3.1, -0.7, 1.0], "optB88-vdW": [-5.0, -2.3, -0.4], "RPBE": [-12.6, -8.6, -5.7], "range": [10.4, 8.6, 7.3], "range_without_RPBE": [2.8, 2.3, 2.0]}}, "from_the_gas": {"about": "Of an ideal gas that is trapped at every collision, and then either leaves or takes this step, on 15 sites a nm². It assumes a free way to where the path begins, which may be a ready hole in the layer, so the real chance may be orders of magnitude lower, as by the entrance's factor.", "collisions_per_site_and_s_at_10_Pa": [9300.0, 8500.0, 7800.0], "log10_chance_per_collision_if_the_way_in_is_free": {"rev-vdW-DF2": [-14.7, -13.0, -11.8], "r²SCAN+rVV10": [-15.4, -13.6, -12.3], "optB88-vdW": [-15.9, -14.0, -12.7], "RPBE": [-31.4, -26.8, -23.5], "range": [16.7, 13.8, 11.7], "range_without_RPBE": [1.2, 1.0, 0.9]}}}, "in_rev-vdW-DF2": {"apart": {"SiH3N(CH3)2*": "it lies clear of the slab", "H*": "H to 1 Si and 1 Ta"}, "along_the_path": {"before": {"eV_against_the_top_on_the_structures_mesh": -0.12, "parting_Si10–H11_Å": 1.74, "bonded": "Si to 2 Si and 2 Ta; H to 1 Ta (×2); H to 1 Si"}, "top": {"eV_against_the_top_on_the_structures_mesh": 0.0, "parting_Si10–H11_Å": 2.28, "bonded": "Si to 2 Si and 2 Ta; H to 1 Ta (×2)"}, "after": {"eV_against_the_top_on_the_structures_mesh": -0.01, "parting_Si10–H11_Å": 2.56, "bonded": "Si to 2 Si and 2 Ta; H to 1 Si and 1 Ta; H to 1 Ta"}}, "at_the_top": {"bonds_to_the_slab_Å": {"Si10–Ta(s)": [2.56, 2.83], "Si10–Si(s)": [2.75, 2.76], "H11–Ta(s)": [1.81], "H13–Ta(s)": [1.91]}, "own_bonds_Å": {"C1–N5": 1.46, "N5–C6": 1.46, "N5–Si10": 1.72, "Si10–H12": 1.55, "Si10–H13": 1.69}, "bader_charge_e": -0.48, "bader_charges_e": {"C1": 0.34, "N5": -1.45, "C6": 0.34, "Si10": 1.76}, "work_function_eV": {"the_layer_alone": 5.26, "with_it": 4.91}, "wavenumbers_cm-1": "386i 73 102 130 143 179 195 221 272 300 342 412 473 597 663 703 775 977 1048 1075 1119 1144 1201 1256 1396 1412 1421 1426 1436 1444 1462 1749 1769 2892 2899 2938 2943 3060 3062", "to_the_nearest_spectators_Å": ["H8–Br(l) 2.72", "H13–Br(l) 2.94", "H12–Br(l) 3.21"], "structure_Å": "C1 0.00 0.00 3.44; H2 -0.71 0.65 2.92; H3 0.69 0.64 4.01; H4 -0.56 -0.64 4.15; N5 0.77 -0.81 2.49; C6 1.84 -1.53 3.16; H7 1.45 -2.32 3.83; H8 2.52 -2.00 2.44; H9 2.43 -0.82 3.77; Si10 0.21 -1.14 0.90; H11 1.91 -2.65 0.72; H12 -1.19 -1.79 0.95; H13 -0.20 0.45 0.51; Ta(s) 0.00 0.51 -1.39; Ta(s) 1.45 -2.32 -1.00; Si(s) 2.36 0.00 -0.39; Si(s) -0.76 -3.52 -0.10; Br(l) 3.65 -4.45 2.11; Br(l) 0.52 3.05 1.70; Br(l) -3.91 -3.49 1.17"}}, "notes": ["SiH3N(CH3)2* is bound differently on the clean face (N to 1 Si; Si to 1 Si and 2 Ta; H to 1 Ta (×2)), so the two faces' values are of unlike states.", "In RPBE the reactant lies above the free molecule at this structure, so barriers and rates from that state mean little there."], "doubts": ["Some of these results are doubtful; see the notes after them."], "notes_on_the_results": {"doubts": ["SiH3N(CH3)2*, with the layer, moves an atom of the slab by about 1.36 Å, so it doesn't simply lie on the face as that was cut.", "In rev-vdW-DF2 2 of 5 starts of SiH3N(CH3)2* didn't stay as they were. The lowest of those became SiH2N(CH3)2* + H*, 0.55 eV above the given state, which may be short-lived.", "On PET-MAD 12 of 112 starts of SiH3N(CH3)2* broke up, so it may split where it reaches the slab, as most of those starts put it in a ready hole in the layer. Its state is only the lowest that stayed whole.", "In rev-vdW-DF2 1 of 3 starts of SiH3N(CH3)2* on the clean face didn't stay as they were. The lowest of those became SiH2N(CH3)2* + H*, 0.13 eV above the given state, which may be short-lived.", "H*, with the layer, moves an atom of the slab by about 1.39 Å, so it doesn't simply lie on the face as that was cut.", "The top, with the layer, moves an atom of the slab by about 1.16 Å, so it doesn't simply lie on the face as that was cut."]}, "run_times": ["a search for a fragment's layers with the learned potential PET-MAD (109 atoms): 3,110 s on 16 vCPUs (AMD EPYC).", "anneals by molecular dynamics, and relaxations with a learned potential, and not DFT (99 atoms): 97 s on one shared H100.", "relaxations with a learned potential, and not DFT (99 atoms): 2 s on one shared H100.", "rev-vdW-DF2 relaxation of a slab in our DFT code, 5 runs (99 atoms): 123 to 218 s each on 16 vCPUs (AMD EPYC, Intel Xeon).", "rev-vdW-DF2 single point on a slab in our DFT code, with a search for lower electronic states, 3 runs (99 to 112 atoms): 60 to 812 s each on 16 vCPUs (AMD EPYC, Intel Xeon).", "a search for a fragment's poses with the learned potential PET-MAD (100 atoms): 940 s on 16 vCPUs (AMD EPYC).", "a search for a step's saddles with the learned potential PET-MAD, 2 runs (100 to 112 atoms): 692 to 1,162 s each on 16 vCPUs (AMD EPYC, Intel Xeon).", "a search for a fragment's poses among spectators with the learned potential PET-MAD (112 atoms): 1,562 s on 16 vCPUs (Intel Xeon).", "rev-vdW-DF2 search for a saddle and its ends in our DFT code, with the learned potential PET-MAD choosing the steps (112 atoms): 1,085 s on 16 vCPUs (Intel Xeon).", "r²SCAN+rVV10 single point on a slab in our DFT code, with a search for lower electronic states, 2 runs (99 to 112 atoms): 281 to 505 s each on 16 vCPUs (AMD EPYC, Intel Xeon).", "optB88-vdW single point on a slab in our DFT code, with a search for lower electronic states, 2 runs (99 to 112 atoms): 100 to 101 s each on 16 vCPUs (AMD EPYC, Intel Xeon).", "RPBE single point on a slab in our DFT code, with a search for lower electronic states, 2 runs (99 to 112 atoms): 63 to 75 s each on 16 vCPUs (AMD EPYC).", "rev-vdW-DF2 force constants of an adsorbate by finite differences in our DFT code, 3 runs (112 atoms): 678 to 1,146 s each on 16 vCPUs (AMD EPYC, Intel Xeon)."]}